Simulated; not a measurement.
{"formula": "Ca3Mg2Cu2Sb4", "space_group": "P-3m1", "property": "large polarons", "method": {"name": "r²SCAN+rVV10, by Fröhlich's model and Feynman's solution of it, from the band masses, the Born charges and the vibrations at Γ, with the response to a field in r²SCAN", "program": "dft", "known_error": "In our tests on six simple semiconductors and halides, the electrons' coupling lay within 20% of the value that follows from measurements in five (listed by Devreese, arXiv:cond-mat/0004497) and was half of it in CuCl (whose measured phonon we took from memory), and holes, edges of d or f bands and compounds of Pb, Bi or Po weren't tested."}, "notes": ["Spin–orbit coupling is left out. Where an edge is made of the levels of Sb, other than s levels, it can change that carrier's mass severalfold, and the other values change with the mass.", "Masses are in electron masses, at the polar phonons' energy from each band edge, and α is the Fröhlich coupling. The model leaves out short-range forces, which can trap a carrier whatever its α.", "The remaining notes are on the crystal's structure and ground state.", "With spin–orbit coupling a gap in r²SCAN+rVV10 is usually too narrow, so it needn't be nearer the real one than the gap without."], "caution": "Some of these results are doubtful; see the notes after them.", "values": {"electron_frohlich_coupling": 0.547, "electron_polaron_binding_meV": 13, "electron_polaron_mass_m_e": 0.39, "hole_frohlich_coupling": 0.381, "hole_polaron_binding_meV": 8.8, "hole_polaron_mass_m_e": 0.22, "mean_longitudinal_polar_phonon_meV": 23}, "structure": {"cell": {"a": 4.508, "c": 15.697}, "sites": [["Ca", "1a", 0, 0, 0], ["Ca", "2c", 0, 0, 0.2564], ["Mg", "2d", "1/3", "2/3", 0.4381], ["Cu", "2d", "1/3", "2/3", 0.8702], ["Sb", "2d", "1/3", "2/3", 0.1278], ["Sb", "2d", "1/3", "2/3", 0.6244]], "relaxed_in": "r²SCAN+rVV10", "starting_structure": "a calculated one from the Alexandria database"}, "ground_state": {"method": "r²SCAN+rVV10", "program": "dft", "energy_above_hull_meV_per_atom": 13, "magnetic_order": "none"}, "notes_on_the_results": {"notes": ["ε∞ is 11.55 and ε₀ is 18.0, and 1/ε∞ − 1/ε₀, as a mean over directions, is 0.0310. The longitudinal polar modes that screen most lie between 19 and 33 meV.", "Electrons, at M: the conductivity mass is 0.34, and α uses ⟨√m⟩² = 0.48. Summed over the polar modes, α is 0.55, and with a mean phonon of 23 meV the length √(ħ/2mω) is 18.5 Å. The polaron is bound by 12.8 meV, and its mass is 0.39. With the band's anisotropy, the coupling is taken to add to the polaron's mass as α = 0.74 would in a round band. By direction and band, the masses run from about 0.14 to 1.4 or more, so one mass stands for them only roughly.", "Holes, at Γ: the conductivity mass is 0.20, and α uses ⟨√m⟩² = 0.22, over 2 bands. Summed over the polar modes, α is 0.38, and with a mean phonon of 23 meV the length √(ħ/2mω) is 27.2 Å. The polaron is bound by 8.8 meV, and its mass is 0.22. With the band's anisotropy, the coupling is taken to add to the polaron's mass as α = 0.45 would in a round band. By direction and band, the masses run from about 0.068 to 1.2 or more, so one mass stands for them only roughly.", "With so narrow a calculated gap, ε∞ and a light band's mass can be far off, and the polarons' values with them.", "The remaining notes are on the crystal's structure and ground state.", "In r²SCAN+rVV10, a gap as narrow as this crystal's is often half the real one, or less."]}, "run_times": {"this_property": ["r²SCAN+rVV10 finite-difference Γ-point phonons with their ground state (11 atoms, 98 k-points): 53 s on 16 vCPUs (AMD EPYC).", "r²SCAN DFPT permittivity and Born charges with their ground state (11 atoms, 98 k-points, 300-point k-mesh for the density and further k-points of its own for the field's response): 1.9 min on 16 vCPUs (AMD EPYC).", "r²SCAN+rVV10 single point with band energies, 2 runs (11 atoms, 98 k-points): 10 s (bands at 56 k-points) and 12 s (bands at 98 k-points) on 16 vCPUs (AMD EPYC).", "Together these used 51 vCPU-minutes."]}}